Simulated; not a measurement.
{"formula": "V2Pd5Pt5", "space_group": "C2/m", "property": "magnetic moments under pressure", "method": {"name": "r²SCAN, from cells of slightly less and more volume with the shape and atoms relaxed, at 0 K", "program": "dft", "known_error": "In our tests of r²SCAN on three strongly magnetic metals, the net moment's fall with pressure was within 12% of the measured one in two of them, but three times too small in YFe₂, and in 29 crystals whose d ln m/d ln V was 1 or more, another meta-GGA found no magnetic order in half, and typically differed by a factor of two in the rest."}, "notes": ["The values leave out spin–orbit coupling.", "The remaining notes are on the crystal's structure and ground state.", "r²SCAN can give a metal moments that are too large, or that the real one lacks, and can choose the wrong order."], "values": {"log_moment_slope_with_log_volume": 3.81, "hydrostatic_bulk_modulus_GPa": 215}, "structure": {"cell": {"a": 11.656, "b": 3.861, "c": 8.757, "beta": 116.15}, "sites": [["V", "4i", 0.0856, 0, 0.7578], ["Pd", "2a", 0, 0, 0], ["Pd", "4i", 0.1642, 0, 0.5006], ["Pd", "4i", 0.2554, 0, 0.2531], ["Pt", "2d", 0, 0.5, 0.5], ["Pt", "4i", 0.3322, 0, -0.0003], ["Pt", "4i", 0.4249, 0, 0.7485]], "relaxed_in": "r²SCAN", "starting_structure": "a calculated one from the Alexandria database"}, "ground_state": {"method": "r²SCAN", "program": "dft", "energy_above_hull_meV_per_atom": 1, "magnetic_order": "antiferromagnetic"}, "notes_on_the_results": {"notes": ["With 2% less and more volume (steps of 0.02 in ln V), and the shape and atoms relaxed, in the same magnetic order, the pressure changes by +4.54 and −4.07 GPa, which is a bulk modulus of 215 GPa. Each 1% of volume changes a by 0.35%, b by 0.31% and c by 0.35%, and the angles too.", "The integral of the spin density's size, which is 0.28 μB per atom, changes by −8.17% when squeezed and by +7.06% when stretched, so d ln m/d ln V is 3.81."]}, "run_times": {"this_property": ["r²SCAN relaxation in a fixed cell, 9 runs (24 atoms, 288 k-points, spin-polarised): from 1.9 min to 8.4 min (both of those: 3 steps) on 16 vCPUs, summing to 38 min."]}}